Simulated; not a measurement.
{"property": "XPS core-level shifts at a defect", "host": "α-quartz SiO₂", "formula": "SiO2", "space_group": "P3_221", "defect": "N on a site of O next to an interstitial Cu", "symbol": "N_O–Cu_i(0)", "charge": 0, "series": ["Core-level shifts of N in α-quartz SiO₂", "Core-level shifts of Cu in α-quartz SiO₂", "Core-level shifts of the host's atoms around a guest on a site of O next to an interstitial Cu in α-quartz SiO₂"], "method": "Every value is calculated by DFT, and not measured, in the plane-wave PAW program VASP 6.6.1. The cell has 144 sites, on a lattice from r²SCAN in our DFT code, with one mean-value k-point, a cutoff of 410 eV, a finer grid for the density than usual and the PAW files Cu, N, O and Si_GW. The start is the lowest state of this charge in an earlier search of many sites, shapes and spins, in r²SCAN and HSE06. Its relaxation is in the meta-GGA r²SCAN, as a closed shell. That state's bonds, charges and core levels are used to choose at most three atoms, within 5.5 Å of the defect. On that structure, r²SCAN, the screened hybrid HSE06 and the GGA PBEsol give each one's binding energy as the difference of two total energies (ΔSCF), without and with a whole core hole. Its electron leaves the cell, the valence electrons relax, and the atoms and the other core electrons are held. The hole has no spin, and there is no spin–orbit coupling. Such an energy holds a constant of the PAW file, so only its shift is given, from a reference in the same supercell. Our own code aligns each cell with the perfect one by its far atoms' core levels, and takes out the potential of a charged defect's images, as Kumagai and Oba's point charges (Phys. Rev. B 89, 195205) in the crystal's calculated static permittivity. Bader charges are from critic2, with the smooth valence density summed in the whole density's basins, so they can differ from all-electron ones. The warm-ups start from neutral atoms' density, which in a charged cell draws a harmless warning from VASP's mixer (BRMIX).", "definitions": "A positive shift is to a higher binding energy. It's that between two peaks of one sample, with one Fermi level, in the limit of few defects. A defect that moves the Fermi level also moves all the peaks together, which isn't counted. A charged defect's own potential is counted, with no screening by free carriers or by a nearby defect of the other sign. The initial-state part is from the Kohn–Sham core level in the ground state, and the screening part is the rest, which is negative where the electrons screen the hole better than at the reference. The final state is the one that an SCF with a closed shell reached, and there are no satellites, widths or intensities. Few atoms lie beside a dilute defect, so a shift doesn't show that its peak could be seen. A small v is a vacancy.", "lab_check": "This method missed its lab check, whose mark was a mean miss of 25%. On 36 shifts of a host's atom with one or two known bonds changed, r²SCAN's mean miss was 0.63 eV, or 56% of the measured shifts' mean size (59% in HSE06 and 52% in PBEsol). Of the 34 that were measured at 0.3 eV or more, it gave 33 the right sign and 1 almost no shift, but it gave the smaller shift of Si–H in silicon the wrong sign. All are lines of O, C, Si, Ge or As, so no metal's line was checked, and none was measured at a lone defect in a bulk crystal. They are of the same bond at a surface, at an interface or in a film, where its strain, screening and charge differ. Our shift was too large in 13 of the 14 where our defect was charged (mostly O–H), and too small in 15 of the 22 where it was neutral. On 6 shifts between two forms of a guest, mostly in heavily doped or implanted samples, r²SCAN's mean miss was 2.55 eV (89%), with every sign right. Most of that miss is from two shifts in SiO₂ between forms of opposite charge, which it made about 2.5 times too large.", "known_error": "In our tests in r²SCAN, a cell about twice as large moved 35 shifts at 16 charged defects by a mean 0.02 eV (1.5% of their mean size) and at most 0.08, and 12 shifts at 6 neutral ones by a mean 0.04 eV (6%) and at most 0.15, at a deep defect in silicon. A cutoff of 600 eV with harder PAW files for the light elements moved 20 shifts by a mean 0.01 eV (0.7%). Like atoms' core levels in the perfect cells differ by up to 0.04 eV, and mostly by under 0.01, so a shift of under 0.1 eV means little. Searching 61 defects again, with three times the random moves, found a lower state at 7 of their 183 stable charges (4%).", "notes": ["In our tests on a few gas molecules, the frozen core of this PAW file for Si made Si 2p shifts about 10% larger than all-electron ΔSCF's in PySCF with bonds to F or Cl, and about 20% with bonds to O."], "lines": [{"line": "N 1s", "atom": "N1", "which": "the defect's own N", "neighbours_in_r²SCAN": "2 Si at 1.66 Å and 1 Cu at 1.84 Å", "Bader_charge_in_r²SCAN_e": -2.12, "against": "the line of N_O(-1) in the same crystal", "shift_eV": {"r²SCAN": 2.22, "HSE06": 2.2, "PBEsol": 2.23}, "agreement_between_methods": "The three methods agree on the sign. They span 0.03 eV, or 1% of their mean size.", "parts_in_r²SCAN_eV": {"initial_state": 2.31, "screening": -0.09}, "alignment_and_images_included_in_r²SCAN_eV": 0.81, "reference_sites_in_r²SCAN": [{"neighbours": "2 Si at 1.62 Å", "Bader_charge_e": -2.25}]}, {"line": "Cu 2p", "atom": "Cu2", "which": "the defect's own Cu", "neighbours_in_r²SCAN": "1 N at 1.84 Å and 1 O at 1.91 Å", "Bader_charge_in_r²SCAN_e": 0.6, "against": "the line of Cu_i(+1) in the same crystal", "shift_eV": {"r²SCAN": -1.24, "HSE06": -1.29, "PBEsol": -1.19}, "agreement_between_methods": "The three methods agree on the sign. They span 0.10 eV, or 8% of their mean size.", "parts_in_r²SCAN_eV": {"initial_state": -0.82, "screening": -0.42}, "alignment_and_images_included_in_r²SCAN_eV": -0.74, "reference_sites_in_r²SCAN": [{"neighbours": "2 O at 1.91 to 1.92 Å", "Bader_charge_e": 0.72}]}, {"line": "Si 2p", "atom": "Si3", "which": "the Si whose bonds the defect changes most, or one of several such, which is on or near a site of its own, 1.7 Å from the nearest part of the defect", "neighbours_in_r²SCAN": "3 O at 1.63 to 1.64 Å and 1 N at 1.66 Å", "Bader_charge_in_r²SCAN_e": 3.22, "against": "the line of Si in the perfect crystal", "shift_eV": {"r²SCAN": -1.05, "HSE06": -1.06, "PBEsol": -0.97}, "agreement_between_methods": "The three methods agree on the sign. They span 0.09 eV, or 9% of their mean size.", "parts_in_r²SCAN_eV": {"initial_state": -0.78, "screening": -0.27}, "alignment_and_images_included_in_r²SCAN_eV": 0.07, "reference_sites_in_r²SCAN": [{"neighbours": "4 O at 1.61 to 1.62 Å", "Bader_charge_e": 3.26}]}], "structure_in_r²SCAN": {"shape": "One N lies on a 2-fold site of O, with 2 Si at 1.66 Å and 1 Cu at 1.84 Å. One Cu lies between the sites, with 1 N at 1.84 Å and 1 O at 1.91 Å. Those two atoms are 1.84 Å apart.", "largest_force_eV_per_Å": 0.03, "triplet_above_the_closed_shell_at_this_structure_and_k_point_eV": 4.39, "nearest_and_most_shifted_atoms": {"columns": "atom, x, y and z (Å from the defect's middle), Bader charge (e), and initial-state shift (eV; Cu 2p, N 1s, O 1s and Si 2p) from its own site in the perfect crystal, or for one of the defect's own atoms from its reference", "rows": ["N1 0.800 -0.439 0.113 -2.12 +2.31", "Cu2 -0.800 0.439 -0.112 +0.60 -0.82", "Si3 1.784 0.733 0.747 +3.22 -0.78", "Si4 0.734 -1.594 -1.075 +3.22 -0.75", "O5 -2.400 1.453 -0.357 -1.59 +1.36", "O6 -0.418 2.560 -1.671 -1.64 +0.33", "O7 -2.478 0.129 1.940 -1.64 +0.42", "O8 0.888 1.968 1.360 -1.64 -0.24", "O9 0.124 -2.994 -0.501 -1.63 -0.36", "O10 2.785 1.374 -0.367 -1.63 -0.44", "O11 -0.262 -1.137 -2.313 -1.64 -0.27", "O12 2.720 0.207 1.973 -1.63 -0.39", "O13 2.170 -1.921 -1.765 -1.63 -0.35", "Si14 -3.408 0.776 0.785 +3.25 +0.58", "Si15 -1.867 2.870 -1.041 +3.25 +0.51", "O16 -1.738 -2.330 1.338 -1.63 +0.04"]}, "references": {"Cu_i(+1)": "One Cu lies between the sites, with 2 O at 1.91 to 1.92 Å.", "N_O(-1)": "One N lies on a 2-fold site of O, with 2 Si at 1.62 Å."}, "primitive_cell_Å": ["4.9192 0.0000 0.0000", "-2.4596 4.2602 0.0000", "0.0000 0.0000 5.4160"], "supercell_matrix": [[-2, 1, 0], [-2, -3, 0], [2, 1, 2]], "nearest_image_Å": 13}, "run_times": ["r²SCAN relaxation in VASP, with core levels and a triplet's single point, 3 runs (144 to 145 atoms): 695 to 852 s each on 16 vCPUs (AMD EPYC, Intel Xeon).", "r²SCAN relaxation of the perfect cell in VASP, with core levels (144 atoms): 308 s on 16 vCPUs (AMD EPYC).", "r²SCAN single point in VASP, and its Bader charges in critic2, 4 runs (144 to 145 atoms): 269 to 444 s each on 16 vCPUs (AMD EPYC).", "r²SCAN single points without a core hole and with each, in VASP, from a semilocal warm-up, 5 runs (144 to 145 atoms): 400 to 624 s each on 16 vCPUs (AMD EPYC).", "HSE06 single point without a core hole, in VASP, from a semilocal warm-up, 4 runs (144 to 145 atoms): 655 to 724 s each on 16 vCPUs (AMD EPYC, Intel Xeon).", "HSE06 single point with a core hole, in VASP, from a semilocal warm-up, 7 runs (144 to 145 atoms): 612 to 1,145 s each on 16 vCPUs (AMD EPYC, Intel Xeon).", "PBEsol single points without a core hole and with each, in VASP, from a semilocal warm-up, 5 runs (144 to 145 atoms): 142 to 454 s each on 16 vCPUs (AMD EPYC, Intel Xeon).", "PBEsol single point without a core hole, in VASP, from a semilocal warm-up (144 atoms): 79 s on 16 vCPUs (Intel Xeon)."]}